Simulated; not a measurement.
{"formula": "NaSm2US6", "space_group": "R3", "property": "magnetic ground state among collinear orders", "method": {"name": "r²SCAN+rVV10", "program": "our DFT code", "known_error": "On compounds of Ce, Yb and the actinides in our tests, it told rightly whether a magnet has a net moment or is an antiferromagnet in 29 of 41, and gave moments to 30 of 43 that have no magnetic order. Its competing phases and elements may have used any of our builds. Put on one zero, their energies agreed within 0.13 meV per atom in nine of ten, but about one magnetic run in fifty ended in another state."}, "notes": ["The moments are spins alone, and a site's is that within a sphere whose radius is about 0.4 of its atom's shortest bond.", "A label such as S1 counts that element's sites, in the structure's order.", "The values with spin–orbit coupling rest on a further run, with no atom moved and the spins started along c. All the others leave it out. That run, and the one without it on the same k-points, are VASP's in r²SCAN, since our DFT code can't add it with our PAW files that hold 4f electrons in the core. VASP's hold them there too. A small change in an actinide's spin doesn't show that the coupling matters little.", "Sm is calculated as trivalent, with its 4f electrons held in the core, so their moment and levels are left out. Its PAW file is pslibrary's, regenerated with an added f projector that was set by agreement with VASP.", "Sm's empty 4f level may really lie below the conduction band, and narrow the gap.", "A partly filled 5f shell has several states in r²SCAN, and a calculation can end in one that is up to 0.1 eV per atom above the lowest, with another gap and another ranking of the magnetic orders.", "The moments on uranium are the spins alone, without the orbital moment, which opposes the spin and is usually as large or larger. The real moments on uranium, and their order, may be quite different, or they may vanish.", "r²SCAN puts the filled 5f levels of uranium too high and the empty ones too low, so the real gap may be much wider than r²SCAN's.", "With spin–orbit coupling a gap in r²SCAN+rVV10 is usually too narrow, so it needn't be nearer the real one than the gap without.", "The ground state's values with spin–orbit coupling are our DFT code's without it, plus the changes that VASP finds in r²SCAN, since our DFT code can't add it with our PAW files that hold 4f electrons in the core."], "caution": "Some of these results are doubtful; see the notes after them.", "structure": {"cell": {"a": 6.969, "c": 18.455}, "sites": [["Na", "3a", 0, 0, 0], ["Sm", "3a", 0, 0, 0.2052], ["Sm", "3a", 0, 0, 0.717], ["U", "3a", 0, 0, 0.5156], ["S", "9b", 0.0046, 0.3688, 0.7748], ["S", "9b", 0.0502, 0.6764, 0.2731]], "relaxed_in": "r²SCAN+rVV10", "starting_structure": "a calculated one from the Alexandria database"}, "values": {"magnetic_order_without_4f_moments": "antiferromagnetic", "kind_of_order_is_decided_in_this_method": false, "net_moment_without_4f_moments_μB_per_formula_unit": 0.0, "site_moments_without_4f_moments_μB": {"U": [1.19, -1.19], "S1": [0.04, -0.04], "S2": [0.05, -0.05]}, "with_spin_orbit": {"sizes_of_spin_moments_without_4f_moments_μB": {"U": 1.13}}, "without_it_on_the_same_k_points": {"sizes_of_spin_moments_without_4f_moments_μB": {"U": 1.19}}, "list_of_orders": [{"order": "the ground state's order (spins opposed in none of the U–U pairs at 6.97 Å and all at 7.35 Å)", "energy_meV_per_magnetic_atom": -0.4}, {"order": "spins opposed in 2/3 of the U–U pairs at 6.97 Å and 2/3 at 7.35 Å", "energy_meV_per_magnetic_atom": -0.2}, {"order": "spins opposed in 2/3 of the U–U pairs at 6.97 Å and 1/3 at 7.35 Å", "energy_meV_per_magnetic_atom": 0.0}, {"order": "parallel spins", "energy_meV_per_magnetic_atom": 0}]}, "ground_state": {"method": "r²SCAN+rVV10", "program": "our DFT code", "energy_above_hull_meV_per_atom": 78}, "notes_on_the_results": {"notes": ["By their coarse meshes of k-points, the list's energies can be several meV off.", "The magnetic order is undecided, since the lowest states are too close to rank with confidence. One of them has a net moment of 1.0 μB per formula unit, and the values are for another. Spins are parallel out to 6.97 Å, and opposed in all of the U–U pairs at 7.35 Å and in all at 10.13 Å. The spins form alternating (001) layers, 6.2 Å apart. With its spins parallel, the net moment is 1.00 μB per formula unit, which counts the spin outside the spheres too.", "This is the lowest state found from five collinear starts. The list's distances and energies, per U, are from rougher runs with fewer k-points, on the structure relaxed from parallel spins. With the full k-points, and relaxed only where that promised a gain, this state lies 0.4 meV per U below parallel spins. Relaxing this order promised next to no gain, so its structure is the one to which the parallel start relaxed. The gap depends on the order: in r²SCAN+rVV10 and on the same k-points, another state, with a net moment of 1.0 μB per formula unit, has a gap that is 0.05 eV narrower. The list leaves out the state without moments, which lies at +647.", "The ground state's band edges weren't searched for again with spin–orbit coupling, so its gap with that may be too wide."]}}